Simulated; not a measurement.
{"material": "amorphous Zr₅₆Si₂₈Al₁₁Hf₅ oxide", "family": "amorphous high-κ oxides", "design": {"base": "Zr", "second": "Hf", "second_percent": 5, "third": "Si", "third_percent": 28, "fourth": "Al", "fourth_percent": 11, "nitrogen": 0}, "nominal_atomic_percent": {"Al": 3.74, "Hf": 1.7, "O": 66.04, "Si": 9.51, "Zr": 19.02}, "method": "One cell of this glass, which learned potentials quenched from the melt and DFT then relaxed. One cell's values scatter about the glass's. Springs kept the hot anions from pairing. So fast a quench leaves more disorder than a real glass has, and the composition may really crystallise or unmix. VASP then calculated the cells in r²SCAN+rVV10 at one k-point, without spin. A cell counts as relaxed if no force is over 0.15 eV/Å. A learned potential proposes how the ions follow a strain or a field, and directions in which it slides are pinned. That can leave one cell's modulus a fifth too high. The moduli are Voigt's averages, an upper bound. Neighbours are counted within 1.32 times the cation's usual distance to its three nearest anions, and their means are over the cations. The mean bond length averages each kind of bond's median. The formation energy is from the elements' crystals and molecules, whose runs had their own cutoff and k-meshes, with no correction. The electrons' responses are plain r²SCAN's. The spectrum is of independent electrons on a finer mesh, with the empty bands raised by HSE06's shift. Tauc's line is fitted where α is 30,000 to 200,000 per cm, and no gap is given where it ends well below the cells' lowest transitions. The index is at 633 nm, from ε∞ in a finite field, with that spectrum's dispersion.", "check_against_measurements": {"summary": "Against measurements on dense films and bulk glasses of oxides and oxynitrides, this method's mean error, and its root-mean-square error in a change, were: density 1% low and 5% (45 cases); Young's modulus 18% low and 21% (29 cases); index 1% high and 3% (34 cases); dielectric constant κ 3% low and 37% (76 cases); Tauc gap 13% low and 23% (31 cases, and 1 with no value). Over amorphous materials of all sorts, they were 1% high and 2% for 50 bond lengths, and 1% high and 13% for 53 coordination numbers. No formation energy or thermal conductivity was compared.", "properties": {"density": {"bar": "met", "least_change_taken_as_resolved": "12%"}, "Young's modulus": {"bar": "missed, with an error in a change of 21% (23% among films), against a bar of 11% and 64% for predicting no change", "least_change_taken_as_resolved": "26%"}, "refractive index": {"bar": "missed, with an error in a change of 4.1% among films, against a bar of 3.5% and 19% for predicting no change", "least_change_taken_as_resolved": "7%"}, "dielectric constant κ": {"bar": "missed, with an error in a change of 37% (45% among films), against a bar of 15% and 90% for predicting no change", "least_change_taken_as_resolved": "57%"}, "Tauc gap": {"bar": "missed, with an error in a change of 23%, against a bar of 9% and 39% for predicting no change", "least_change_taken_as_resolved": "26%"}, "mean bond length": {"bar": "missed, with an error in a change of 2.7% among films, against a bar of 2% and 22% for predicting no change", "least_change_taken_as_resolved": "4%"}, "mean coordination number": {"bar": "missed, with an error in a change of 13% (15% among films), against a bar of 10% and 69% for predicting no change", "least_change_taken_as_resolved": "17%"}}}, "known_limit": "In the comparison with measurements, five of nine films with much La or Zr had a calculated κ of 1.6 to 1.8 times the measured one, though two of LaLuO₃ had a third too little. So a rise in κ that comes from adding either may not be real.", "atoms_in_the_cell": {"Al": 2, "Hf": 2, "O": 65, "Si": 10, "Zr": 19}, "density_g_per_cm3": 4.676, "youngs_modulus_gpa": 115.346, "mean_coordination": 5.545, "mean_bond_length_angstrom": 1.995, "formation_energy_ev_per_atom": -3.398, "bulk_modulus_gpa": 99.941, "shear_modulus_gpa": 44.105, "failures": [], "structure_from_the_learned_potential": {"cubic_cell_side_angstrom": 10.729, "positions_angstrom": {"Al": [[9.581, 3.816, 7.121], [10.289, 8.201, 9.99]], "Hf": [[3.134, 8.227, 6.18], [8.377, 10.011, 7.516]], "O": [[1.011, 8.626, 9.133], [10.675, 3.227, 2.33], [10.716, 6.443, 9.85], [6.831, 6.038, 6.675], [4.663, 1.368, 1.012], [7.653, 3.805, 3.153], [1.416, 7.286, 6.802], [1.892, 9.103, 2.021], [4.468, 3.496, 2.919], [2.219, 10.052, 6.761], [3.45, 8.227, 8.346], [6.603, 2.205, 10.159], [7.929, 9.109, 2.447], [5.583, 1.158, 5.183], [8.998, 8.024, 7.016], [8.312, 1.475, 4.042], [9.483, 10.694, 5.947], [8.731, 8.88, 9.434], [0.581, 6.512, 2.556], [9.083, 5.504, 7.922], [4.349, 0.02, 8.348], [4.451, 6.812, 5.926], [4.57, 9.738, 5.82], [9.734, 0.248, 2.369], [2.821, 5.123, 8.064], [2.771, 4.501, 4.848], [7.688, 6.096, 10.143], [2.208, 4.691, 1.367], [6.49, 5.795, 1.647], [2.456, 8.324, 4.285], [3.693, 2.945, 9.773], [9.376, 1.205, 0.082], [3.972, 2.927, 7.03], [10.218, 0.07, 8.268], [3.636, 9.773, 10.624], [2.88, 0.212, 3.308], [0.344, 3.593, 10.475], [8.504, 4.086, 0.888], [7.229, 1.099, 1.664], [0.61, 10.263, 4.404], [6.47, 10.282, 10.57], [7.489, 1.041, 7.933], [0.375, 4.811, 6.849], [5.669, 7.782, 0.609], [6.561, 7.007, 4.26], [6.614, 8.92, 7.969], [7.292, 9.821, 5.289], [1.334, 0.382, 10.536], [3.917, 6.113, 3.051], [8.754, 6.26, 2.446], [8.276, 3.418, 6.051], [10.0, 5.575, 4.668], [5.43, 9.605, 3.389], [1.877, 1.276, 8.213], [9.832, 8.013, 4.278], [2.737, 6.956, 0.088], [8.909, 3.102, 8.832], [5.466, 4.687, 4.866], [10.094, 8.76, 0.857], [2.144, 1.778, 5.627], [0.047, 2.468, 7.151], [6.429, 3.578, 8.068], [5.045, 4.93, 10.62], [2.187, 2.281, 1.309], [5.627, 6.814, 9.153]], "Si": [[7.334, 2.427, 8.719], [9.979, 6.619, 3.443], [5.791, 10.237, 4.852], [6.065, 6.248, 0.009], [7.832, 4.991, 2.071], [1.897, 9.687, 3.584], [6.167, 1.032, 0.467], [1.087, 3.502, 1.254], [4.07, 4.708, 3.901], [5.85, 6.203, 5.446]], "Zr": [[2.809, 0.272, 1.286], [8.957, 2.129, 2.167], [2.056, 3.654, 6.489], [3.834, 0.913, 6.621], [8.684, 10.068, 0.715], [2.041, 6.802, 8.998], [6.334, 8.019, 2.605], [4.568, 4.16, 8.613], [9.153, 10.021, 4.061], [10.318, 6.661, 6.31], [2.368, 10.159, 8.995], [2.366, 6.979, 2.029], [3.929, 3.467, 0.97], [5.192, 8.957, 9.434], [9.415, 4.904, 9.942], [7.54, 7.038, 8.184], [0.077, 1.618, 9.385], [0.623, 0.606, 6.404], [7.024, 2.766, 4.821]]}}, "structure_relaxed_by_dft": {"cubic_cell_side_angstrom": 10.716, "positions_angstrom": {"Al": [[9.574, 3.819, 7.113], [10.28, 8.19, 10.002]], "Hf": [[3.126, 8.208, 6.182], [8.381, 9.999, 7.519]], "O": [[1.005, 8.613, 9.134], [10.658, 3.253, 2.349], [10.698, 6.433, 9.853], [6.846, 6.024, 6.664], [4.654, 1.369, 1.01], [7.64, 3.813, 3.167], [1.411, 7.27, 6.802], [1.897, 9.089, 2.011], [4.485, 3.476, 2.914], [2.204, 10.028, 6.75], [3.439, 8.211, 8.331], [6.579, 2.211, 10.135], [7.901, 9.1, 2.438], [5.565, 1.152, 5.177], [8.992, 8.028, 7.022], [8.279, 1.466, 4.037], [9.452, 10.705, 5.942], [8.73, 8.89, 9.45], [0.594, 6.51, 2.559], [9.084, 5.494, 7.918], [4.34, 0.004, 8.336], [4.467, 6.811, 5.909], [4.551, 9.72, 5.816], [9.722, 0.252, 2.374], [2.812, 5.114, 8.045], [2.775, 4.504, 4.824], [7.681, 6.094, 10.136], [2.222, 4.693, 1.386], [6.471, 5.784, 1.645], [2.452, 8.297, 4.28], [3.671, 2.945, 9.761], [9.374, 1.202, 0.076], [3.971, 2.927, 7.012], [10.224, 0.063, 8.258], [3.625, 9.758, 10.613], [2.874, 0.21, 3.318], [0.354, 3.592, 10.476], [8.476, 4.065, 0.887], [7.221, 1.111, 1.657], [0.601, 10.235, 4.401], [6.457, 10.272, 10.554], [7.478, 1.044, 7.92], [0.377, 4.814, 6.824], [5.655, 7.773, 0.598], [6.583, 6.989, 4.243], [6.624, 8.91, 7.972], [7.268, 9.792, 5.272], [1.342, 0.401, 10.519], [3.955, 6.114, 3.043], [8.751, 6.253, 2.417], [8.274, 3.413, 6.046], [9.966, 5.553, 4.652], [5.399, 9.596, 3.375], [1.896, 1.274, 8.184], [9.813, 7.998, 4.276], [2.752, 6.941, 0.082], [8.898, 3.1, 8.831], [5.47, 4.677, 4.866], [10.092, 8.748, 0.884], [2.135, 1.782, 5.613], [0.051, 2.472, 7.169], [6.431, 3.593, 8.045], [5.052, 4.912, 10.596], [2.187, 2.285, 1.326], [5.616, 6.802, 9.128]], "Si": [[7.326, 2.434, 8.701], [9.967, 6.606, 3.431], [5.768, 10.223, 4.843], [6.054, 6.239, 0.002], [7.813, 4.984, 2.073], [1.893, 9.665, 3.582], [6.156, 1.035, 0.463], [1.092, 3.506, 1.275], [4.084, 4.698, 3.889], [5.866, 6.195, 5.434]], "Zr": [[2.807, 0.275, 1.289], [8.947, 2.129, 2.178], [2.052, 3.657, 6.466], [3.814, 0.91, 6.612], [8.666, 10.051, 0.712], [2.021, 6.783, 8.99], [6.301, 8.006, 2.596], [4.559, 4.156, 8.588], [9.128, 10.004, 4.058], [10.301, 6.655, 6.29], [2.356, 10.145, 8.98], [2.385, 6.972, 2.027], [3.937, 3.468, 0.965], [5.177, 8.947, 9.416], [9.398, 4.888, 9.945], [7.536, 7.028, 8.174], [0.083, 1.624, 9.372], [0.613, 0.604, 6.388], [7.003, 2.764, 4.829]]}}, "run_times": ["melt and quench on the learned potential PET-MAD-S 1.6 (with VASP's single points, to correct its pressure), 6 runs (98 to 103 atoms): 4,787 to 11,280 s each on 4 vCPUs (AMD EPYC).", "r²SCAN+rVV10 relaxation in VASP, 6 runs (98 to 103 atoms): 162 to 861 s each on 16 vCPUs (AMD EPYC, Intel Xeon).", "r²SCAN response to a field in VASP, 4 runs (100 to 103 atoms): 1,357 to 2,155 s each on 16 vCPUs (AMD EPYC, Intel Xeon).", "r²SCAN+rVV10 force constants in VASP, 4 runs (100 to 103 atoms): 536 to 729 s each on 16 vCPUs (AMD EPYC).", "r²SCAN+rVV10 elastic constants in VASP, 6 runs (98 to 103 atoms): 678 to 1,284 s each on 16 vCPUs (AMD EPYC, Intel Xeon).", "HSE06 levels in VASP, 4 runs (100 to 103 atoms): 208 to 253 s each on 16 vCPUs (AMD EPYC, Intel Xeon).", "r²SCAN optical spectrum in VASP, 4 runs (100 to 103 atoms): 611 to 1,001 s each on 16 vCPUs (AMD EPYC, Intel Xeon)."]}